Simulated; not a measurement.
{"material": "amorphous SiO₂/largely crystalline HfO₂ with an oxide layer of 75% Al and 25% La", "family": "dipole layers between amorphous silica and largely crystalline hafnia", "design": {"dopant": "Al", "codopant": "La", "share": 25}, "added_cations_1e14_per_cm2": {"Al": 5.44, "La": 1.81}, "method": "Learned potentials made this structure. NEP89 quenched the two films, and PET-MAD relaxed them, and then, with every mass set to 25 u, melted the middle of the stack at 5000 K, held it at 3200 K for 4.5 ps, cooled it to 1400 K in 9 ps and then to 100 K, and relaxed it. r²SCAN at 500 eV (PAW, Γ point, dipole correction) then relaxed it for up to 12 steps, towards 0.12 eV/Å. Atoms tagged 0 stayed where the potentials put them, and those tagged 2 moved as one body. The undoped stacks' and crystalline oxides' values were calculated beforehand in the DFT code, with the same PAW files. A threshold shift is the vacuum step of a blank, which is the same stack with a layer of HfO₂, less this stack's.", "check_against_measurements": "This method missed its check: for six elements, differences between mean shifts were 0.32 V off, where 0.25 was allowed and predicting no change gives 0.44. That supports a large change's direction, and not its size. The other quantities are unchecked. Measured with Al alone, in other stacks: +40 mV for each 10¹⁴/cm² (Suarez-Segovia et al., IEEE Electron Device Letters), and +0.12 V for 0.56 nm of its oxide (Zheng et al., IEEE Transactions on Electron Devices, 2022).", "limits": "There is no silicon channel, gate metal or fixed charge, and the layer was put at the interface by hand. The potentials have no explicit long-range electrostatics. PET-MAD's energies favour large dipoles more than r²SCAN's do, so it probably exaggerates differences between layers. The slab's free faces can set its gap. The melt's height is fixed by an assumed volume for each oxide, which the added thickness mostly repeats.", "note": "This is one small glass. Its step scatters from glass to glass by 0.6 to 1.2 V, depending on the layer, so only the mean of many is a prediction. A state's shares are as the DFT code divides it among the atoms, and another division would give other shares.", "zero_of_the_shifts": "The blank only adds HfO₂ to HfO₂, which should shift nothing, yet its vacuum step lies 0.26 ± 0.05 V from that of the stack with no layer, for an unknown cause. So the zero of these shifts is unsure by about that much, and those from the blank were mostly more negative than the measured ones. This layer's mean shift is negative from the blank and positive from the stack with no layer, so the calculation doesn't show which way it moves a threshold.", "threshold_shift_of_all_cells_V": {"mean": -0.22, "standard_error": 0.081, "cells": 126, "mean_from_the_stack_with_no_layer": 0.052}, "r2SCAN": {"vacuum_step_hafnia_less_silica_eV": -1.395, "slab_gap_eV": 4.393, "highest_filled_state_shares": {"O": 0.95, "Si": 0.01, "Hf": 0.02, "Al": 0.02, "La": 0.01}, "lowest_empty_state_shares": {"O": 0.41, "Si": 0.0, "Hf": 0.58, "Al": 0.01, "La": 0.0}, "threshold_shift_V": -0.222, "largest_force_left_eV_per_angstrom": 0.063, "dopants": {"Al": {"effective_coordination_number": 3.95, "oxygen_bond_angstrom": 1.778, "share_of_its_oxygens_on_Si": 0.29, "share_of_its_oxygens_on_Hf": 0.57}, "La": {"effective_coordination_number": 5.03, "oxygen_bond_angstrom": 2.424, "share_of_its_oxygens_on_Si": 0.25, "share_of_its_oxygens_on_Hf": 0.5}}, "Si_O_Si_bridges": 44, "oxygens_on_one_Si": 8, "O_O_bonds": 0}, "structure_from_the_learned_potentials": {"cell_angstrom": [10.5, 10.5, 29.0], "elements": "O O O O Si O Si O O O O O Si O O Si Si Si O Si Si O O O Si O Si O O Si O O O Si O O O O O Si Si O O Si O O O O O Si Si O O O O O O Si Si O Si O O O Si Si O O Si O O Si O O Hf Hf O O O O O O O O O Hf Hf O Hf O Hf Hf Hf Hf O O Hf O Hf O O O O O O O O Hf Hf O Hf Hf Hf O O O Hf O O O O O O Hf O Hf O O O O O O Hf Hf O O O Hf O O O O Hf Hf Al O O O O Al O O La Al Al O Al Al O O La O O O", "tags": "10110000110111101011100100001110110111110001000101110100000011100101001011211212112221121211122221221211121222221122222121121111121221211112221211111111111111111111", "positions_angstrom": [[2.228, 7.369, 10.295], [8.443, 6.073, 7.936], [5.568, 7.926, 13.12], [5.221, 10.276, 12.034], [9.724, 2.888, 8.417], [2.887, 0.908, 8.121], [4.263, 3.494, 7.089], [10.034, 6.24, 5.926], [0.608, 9.236, 10.329], [7.553, 0.546, 17.357], [4.219, 4.968, 6.422], [9.338, 6.026, 10.853], [3.425, 0.895, 9.65], [4.744, 6.917, 10.7], [8.678, 6.498, 13.458], [7.697, 0.242, 5.947], [9.842, 2.866, 13.701], [8.454, 5.959, 6.302], [7.318, 1.073, 11.236], [3.761, 3.505, 10.243], [5.073, 6.637, 12.277], [3.634, 6.554, 8.284], [2.22, 6.694, 6.12], [9.582, 1.817, 12.442], [1.938, 1.7, 7.035], [7.77, 4.581, 5.712], [6.352, 8.117, 6.206], [4.83, 7.526, 6.062], [7.248, 4.915, 9.743], [6.047, 0.248, 10.75], [7.795, 3.475, 11.706], [3.028, 2.708, 6.333], [8.915, 8.791, 9.054], [8.792, 5.412, 9.409], [8.655, 2.882, 7.229], [9.191, 2.061, 9.739], [6.71, 10.128, 14.252], [6.492, 4.977, 15.114], [5.204, 3.594, 10.982], [8.543, 2.095, 11.244], [7.491, 9.409, 8.59], [9.236, 10.458, 5.503], [0.541, 7.594, 8.02], [2.083, 8.86, 10.918], [6.641, 9.567, 5.474], [3.904, 3.24, 8.681], [10.012, 4.357, 9.052], [6.652, 9.517, 9.941], [6.643, 8.289, 7.789], [3.435, 6.423, 9.866], [6.612, 4.398, 11.145], [3.048, 9.972, 10.284], [7.672, 0.173, 7.581], [2.409, 8.651, 12.472], [0.144, 10.117, 7.788], [0.609, 8.67, 5.619], [5.844, 3.1, 6.918], [0.024, 8.908, 8.868], [0.727, 7.261, 6.42], [7.322, 1.73, 5.394], [9.759, 5.814, 12.457], [2.937, 2.15, 10.632], [3.015, 4.928, 10.369], [1.306, 0.767, 5.863], [0.179, 10.134, 6.158], [5.444, 9.53, 13.446], [0.671, 2.4, 7.836], [0.628, 6.593, 12.877], [3.73, 6.478, 6.686], [7.495, 7.1, 5.66], [5.05, 0.994, 9.714], [7.357, 3.101, 6.301], [2.219, 8.65, 19.305], [10.164, 3.748, 17.908], [7.405, 7.17, 23.178], [0.814, 3.842, 19.531], [0.692, 2.405, 14.487], [8.553, 1.92, 23.605], [10.384, 0.906, 17.163], [8.879, 3.671, 21.792], [5.0, 1.923, 19.955], [5.623, 8.928, 16.671], [3.302, 5.416, 23.603], [0.905, 3.667, 21.6], [0.866, 8.919, 23.558], [6.105, 0.36, 15.989], [3.656, 1.933, 18.24], [8.554, 8.918, 23.606], [9.052, 1.969, 18.146], [6.153, 3.672, 21.593], [3.889, 9.037, 18.092], [8.855, 5.422, 17.946], [3.65, 5.232, 18.255], [7.405, 3.67, 23.179], [3.308, 8.923, 23.602], [6.112, 8.921, 23.547], [4.744, 8.922, 22.072], [7.488, 5.268, 19.613], [9.996, 8.92, 22.083], [3.307, 1.92, 23.601], [4.99, 3.629, 17.907], [3.624, 3.67, 21.785], [10.087, 5.486, 19.94], [5.947, 2.331, 15.553], [10.149, 7.068, 17.753], [3.629, 7.17, 21.792], [2.628, 3.465, 18.947], [4.744, 1.922, 22.072], [7.408, 0.168, 23.179], [0.863, 1.921, 23.56], [9.996, 1.921, 22.084], [2.158, 3.668, 23.182], [6.359, 3.578, 19.429], [9.031, 5.504, 15.94], [8.877, 7.173, 21.787], [6.108, 5.421, 23.55], [2.158, 7.17, 23.183], [6.155, 7.168, 21.591], [0.907, 7.173, 21.599], [4.973, 5.296, 19.961], [3.628, 0.173, 21.785], [1.974, 5.779, 19.171], [7.56, 1.852, 19.614], [2.162, 0.169, 23.184], [3.012, 2.028, 16.308], [0.692, 7.286, 19.443], [5.026, 9.047, 19.937], [10.262, 2.046, 19.878], [3.241, 5.166, 16.359], [0.86, 5.424, 23.551], [2.248, 7.488, 14.859], [8.55, 5.423, 23.602], [4.741, 5.419, 22.074], [6.208, 6.988, 19.452], [6.112, 1.923, 23.546], [10.325, 9.099, 19.986], [4.501, 7.108, 18.251], [1.267, 1.053, 15.823], [7.303, 8.795, 18.859], [8.88, 0.17, 21.793], [0.906, 0.169, 21.603], [6.155, 0.169, 21.593], [6.439, 0.124, 19.404], [9.992, 5.423, 22.078], [7.188, 8.251, 17.085], [6.281, 5.552, 12.237], [2.348, 0.708, 19.015], [3.737, 6.01, 12.988], [7.115, 6.584, 17.641], [1.288, 10.147, 19.86], [4.993, 0.382, 17.934], [10.062, 4.291, 12.924], [4.216, 3.917, 15.004], [2.284, 7.022, 13.176], [7.741, 6.231, 14.939], [8.042, 7.93, 15.593], [7.317, 3.5, 15.708], [2.678, 9.18, 14.931], [4.199, 9.915, 14.421], [8.627, 2.866, 14.762], [10.38, 7.556, 15.333], [2.714, 9.662, 16.644], [7.692, 3.524, 17.515], [1.065, 9.922, 14.737]]}, "structure_after_r2SCAN": {"cell_angstrom": [10.5, 10.5, 29.0], "elements": "O O O O Si O Si O O O O O Si O O Si Si Si O Si Si O O O Si O Si O O Si O O O Si O O O O O Si Si O O Si O O O O O Si Si O O O O O O Si Si O Si O O O Si Si O O Si O O Si O O Hf Hf O O O O O O O O O Hf Hf O Hf O Hf Hf Hf Hf O O Hf O Hf O O O O O O O O Hf Hf O Hf Hf Hf O O O Hf O O O O O O Hf O Hf O O O O O O Hf Hf O O O Hf O O O O Hf Hf Al O O O O Al O O La Al Al O Al Al O O La O O O", "tags": "10110000110111101011100100001110110111110001000101110100000011100101001011211212112221121211122221221211121222221122222121121111121221211112221211111111111111111111", "positions_angstrom": [[2.236, 7.41, 10.31], [8.443, 6.073, 7.936], [5.625, 8.014, 13.069], [5.162, 10.322, 11.926], [9.724, 2.888, 8.417], [2.887, 0.908, 8.121], [4.263, 3.494, 7.089], [10.034, 6.24, 5.926], [0.6, 9.258, 10.326], [7.555, 0.808, 17.155], [4.219, 4.968, 6.422], [9.354, 6.104, 10.776], [3.441, 0.925, 9.639], [4.747, 6.99, 10.662], [8.685, 6.693, 13.295], [7.697, 0.242, 5.947], [9.836, 2.98, 13.656], [8.454, 5.959, 6.302], [7.313, 1.093, 11.214], [3.758, 3.536, 10.234], [5.1, 6.731, 12.232], [3.634, 6.554, 8.284], [2.22, 6.694, 6.12], [9.572, 1.884, 12.439], [1.938, 1.7, 7.035], [7.77, 4.581, 5.712], [6.352, 8.117, 6.206], [4.83, 7.526, 6.062], [7.259, 4.912, 9.722], [6.05, 0.286, 10.692], [7.757, 3.492, 11.712], [3.028, 2.708, 6.333], [8.915, 8.787, 9.048], [8.799, 5.421, 9.389], [8.655, 2.882, 7.229], [9.185, 2.077, 9.742], [6.668, 10.333, 14.097], [6.458, 5.202, 14.91], [5.198, 3.631, 10.973], [8.527, 2.125, 11.241], [7.491, 9.409, 8.59], [9.236, 10.458, 5.503], [0.541, 7.594, 8.02], [2.082, 8.911, 10.905], [6.641, 9.567, 5.474], [3.904, 3.24, 8.681], [10.012, 4.357, 9.052], [6.654, 9.527, 9.933], [6.643, 8.289, 7.789], [3.432, 6.461, 9.863], [6.608, 4.431, 11.124], [3.048, 10.003, 10.258], [7.672, 0.173, 7.581], [2.399, 8.741, 12.468], [0.144, 10.117, 7.788], [0.609, 8.67, 5.619], [5.844, 3.1, 6.918], [0.024, 8.908, 8.868], [0.727, 7.261, 6.42], [7.322, 1.73, 5.394], [9.769, 5.918, 12.373], [2.961, 2.171, 10.641], [3.021, 4.963, 10.373], [1.306, 0.767, 5.863], [0.179, 10.134, 6.158], [5.426, 9.63, 13.351], [0.671, 2.4, 7.836], [0.659, 6.654, 12.779], [3.73, 6.478, 6.686], [7.495, 7.1, 5.66], [5.067, 1.025, 9.639], [7.357, 3.101, 6.301], [2.134, 8.972, 19.036], [10.11, 4.051, 17.688], [7.385, 7.505, 22.936], [0.779, 4.191, 19.288], [0.699, 2.558, 14.417], [8.533, 2.256, 23.364], [10.399, 1.118, 17.066], [8.859, 4.007, 21.551], [4.988, 2.252, 19.719], [5.568, 9.216, 16.492], [3.283, 5.752, 23.362], [0.885, 4.003, 21.358], [0.846, 9.255, 23.317], [6.104, 0.641, 15.813], [3.654, 2.273, 18.044], [8.534, 9.254, 23.364], [9.048, 2.264, 17.938], [6.134, 4.008, 21.351], [3.831, 9.38, 17.873], [8.793, 5.729, 17.742], [3.588, 5.558, 18.007], [7.385, 4.006, 22.938], [3.289, 9.259, 23.36], [6.092, 9.257, 23.305], [4.725, 9.258, 21.831], [7.442, 5.591, 19.413], [9.976, 9.256, 21.842], [3.288, 2.256, 23.36], [4.952, 3.96, 17.669], [3.604, 4.006, 21.543], [10.036, 5.817, 19.707], [5.934, 2.582, 15.346], [10.015, 7.421, 17.53], [3.609, 7.506, 21.551], [2.604, 3.79, 18.76], [4.724, 2.258, 21.83], [7.388, 0.504, 22.937], [0.844, 2.257, 23.319], [9.976, 2.257, 21.843], [2.138, 4.004, 22.941], [6.331, 3.896, 19.19], [8.948, 5.734, 15.756], [8.857, 7.509, 21.546], [6.088, 5.756, 23.308], [2.138, 7.506, 22.942], [6.135, 7.504, 21.349], [0.887, 7.508, 21.357], [4.922, 5.613, 19.72], [3.608, 0.508, 21.544], [1.859, 6.102, 18.82], [7.546, 2.152, 19.389], [2.143, 0.505, 22.942], [3.016, 2.291, 16.117], [0.61, 7.619, 19.192], [4.976, 9.393, 19.696], [10.257, 2.36, 19.647], [3.182, 5.434, 16.127], [0.84, 5.76, 23.309], [2.155, 7.676, 14.807], [8.53, 5.758, 23.36], [4.722, 5.755, 21.833], [6.134, 7.291, 19.22], [6.092, 2.258, 23.304], [10.264, 9.444, 19.746], [4.401, 7.437, 18.043], [1.303, 1.192, 15.739], [7.254, 9.07, 18.631], [8.861, 0.506, 21.551], [0.887, 0.505, 21.362], [6.136, 0.505, 21.351], [6.429, 0.427, 19.169], [9.972, 5.759, 21.836], [7.118, 8.507, 16.865], [6.281, 5.621, 12.176], [2.359, 0.987, 18.762], [3.758, 6.136, 12.969], [7.015, 6.846, 17.416], [1.22, 10.489, 19.594], [4.984, 0.712, 17.701], [10.013, 4.392, 12.848], [4.173, 4.123, 14.814], [2.279, 7.1, 13.17], [7.685, 6.462, 14.744], [7.929, 8.163, 15.362], [7.289, 3.759, 15.541], [2.586, 9.369, 14.69], [4.148, 10.014, 14.253], [8.63, 3.007, 14.732], [10.27, 7.895, 15.099], [2.664, 9.997, 16.386], [7.626, 3.812, 17.341], [0.961, 10.113, 14.561]]}, "run_times": ["melt and quench of 2 cells with the learned potential PET-MAD, 64 runs (164 atoms): 3,128 to 5,920 s each on 4 vCPUs (AMD EPYC).", "r²SCAN relaxation, 128 runs (164 atoms): 128 to 1,549 s each on 16 vCPUs (AMD EPYC, Intel Xeon).", "HSE06 single point, 4 runs (164 atoms): 584 to 747 s each on 16 vCPUs (Intel Xeon)."]}